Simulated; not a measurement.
{"formula": "CaZn9In2", "space_group": "R-3m", "property": "Bader charges", "method": {"name": "r²SCAN, with Bader's analysis of the density", "program": "our DFT code", "known_error": "In our tests on over 100 crystals, our DFT code's and VASP's mean charges of an element differed by 0.01 e in the median, and by about 0.3 e at most, in perchlorates, where our DFT code's match a calculation with all the electrons."}, "notes": ["Sites are numbered by element in the order of the structure's list, and are given only where an element's atoms differ by 0.05 e or more.", "A Bader charge is not an oxidation state: in a salt it's usually smaller, and in an alloy it also counts how the atoms share the space.", "Our own script averages the atoms' charges, and gives any maximum of the density on a bond between two like atoms of a non-metal or metalloid to those atoms.", "Electrons between the atoms, as in an electride, count as an atom's unless the density has a maximum there."], "values": {"mean_charges_e": {"Ca": 1.35, "Zn": -0.17, "In": 0.07}, "charges_of_unlike_sites_e": {"Zn1": -0.13, "Zn2": -0.25, "Zn3": -0.14}, "mean_basin_volumes_Å3": {"Ca": 14.0, "Zn": 16.4, "In": 22.7}}, "structure": {"cell": {"a": 5.361, "c": 24.936}, "sites": [["Ca", "3a", 0, 0, 0], ["Zn", "3b", 0, 0, 0.5], ["Zn", "6c", 0, 0, 0.3322], ["Zn", "18h", 0.1657, 0.8343, 0.2496], ["In", "6c", 0, 0, 0.1386]], "relaxed_in": "r²SCAN", "starting_structure": "a calculated one from the Alexandria database"}, "ground_state": {"method": "r²SCAN", "program": "our DFT code", "energy_above_hull_meV_per_atom": 88, "magnetic_order": "none"}, "run_times": {"this_property": ["Our DFT code, r²SCAN single point with Bader charges (12 atoms, 500 k-points): 37 s on 4 vCPUs (AMD EPYC)."]}}